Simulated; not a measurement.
{"series": "The ions of NiCl₂₋ₙBrₙ, in the gas", "what_changes": "the number of Cl ligands that Br replaces, n", "about": "These values are gathered from the members' own records, and the series may have further members that aren't given here. A pair of members is compared in the methods that have both. The methods disagree on it if two put it in opposite orders, each by more than any stated margin, and it's otherwise too close to tell if one is within that margin. Signs are counted likewise. A percentage is null where the mean size is within the margin. Agreement between methods doesn't show that they're right.", "quantities": [{"quantity": "the vertical ionisation energy, in eV", "methods_and_checks": ["Single points in PySCF, in a triple-zeta basis with diffuse functions (quadruple zeta for CCSD(T)), on ωB97X-D3(BJ) structures, with a shared spin–orbit shift and, unless the value is vertical, zero-point energy. A member may never have been made. The check that follows covers only the members that are marked as within it. On 24 measured vertical ionisation energies of transition metals' compounds (d⁰ and d¹⁰ halides and oxides, metallocenes and two carbonyls), ωB97M-V is off by a mean of 0.22 eV (2.3%), which passes the limit of 5% that was set beforehand, as do its trends."], "members": [{"member": "NiCl2", "ωB97M-V": 11.49, "PBE0-D3(BJ)": 11.06, "r²SCAN-D4": 10.76, "B2GP-PLYP-D3(BJ)": 11.4, "CCSD(T)": 11.46}, {"member": "NiClBr", "ωB97M-V": 10.89, "PBE0-D3(BJ)": 10.65, "r²SCAN-D4": 10.4, "B2GP-PLYP-D3(BJ)": 10.98, "CCSD(T)": 10.95}, {"member": "NiBr2", "ωB97M-V": 10.72, "PBE0-D3(BJ)": 10.36, "r²SCAN-D4": 10.13, "B2GP-PLYP-D3(BJ)": 10.65, "CCSD(T)": 10.73}], "agreement": {"margin": 0.05, "all methods": {"on_each_member's_sign": {"agree": 3, "disagree": 0}, "on_each_pair's_order": {"agree": 3, "disagree": 0}}, "PBE0-D3(BJ) against ωB97M-V": {"on_each_member's_sign": {"agree": 3, "disagree": 0}, "on_each_pair's_order": {"agree": 3, "disagree": 0}, "mean_difference": -0.343, "mean_absolute_difference_as_percent_of_the_mean_size": 3.1, "mean_absolute_difference_in_changes_between_members_as_percent_of_their_mean_size": 24.7}, "r²SCAN-D4 against ωB97M-V": {"on_each_member's_sign": {"agree": 3, "disagree": 0}, "on_each_pair's_order": {"agree": 3, "disagree": 0}, "mean_difference": -0.603, "mean_absolute_difference_as_percent_of_the_mean_size": 5.5, "mean_absolute_difference_in_changes_between_members_as_percent_of_their_mean_size": 31.2}, "B2GP-PLYP-D3(BJ) against ωB97M-V": {"on_each_member's_sign": {"agree": 3, "disagree": 0}, "on_each_pair's_order": {"agree": 3, "disagree": 0}, "mean_difference": -0.0233, "mean_absolute_difference_as_percent_of_the_mean_size": 0.8, "mean_absolute_difference_in_changes_between_members_as_percent_of_their_mean_size": 23.4}, "CCSD(T) against ωB97M-V": {"on_each_member's_sign": {"agree": 3, "disagree": 0}, "on_each_pair's_order": {"agree": 3, "disagree": 0}, "mean_difference": 0.0133, "mean_absolute_difference_as_percent_of_the_mean_size": 0.3, "mean_absolute_difference_in_changes_between_members_as_percent_of_their_mean_size": 11.7}}}, {"quantity": "the adiabatic ionisation energy, in eV", "methods_and_checks": ["Single points in PySCF, in a triple-zeta basis with diffuse functions (quadruple zeta for CCSD(T)), on ωB97X-D3(BJ) structures, with a shared spin–orbit shift and, unless the value is vertical, zero-point energy. A member may never have been made. Each ion has the lowest form that any start reached. Other isomers weren't searched for, and may lie lower. The check that follows covers only the members that are marked as within it. On 23 measured adiabatic ionisation energies of transition metals' compounds (small oxides, carbonyls, Cp compounds and three monofluorides), ωB97M-V is off by a mean of 0.22 eV (2.9%), which passes the limit of 5% that was set beforehand, as do its trends."], "members": [{"member": "NiCl2", "note": "The methods disagree on the spin of NiCl2⁺: in CCSD(T) the quartet, at the neutral's structure, is 0.12 eV below the relaxed doublet that is given, in electronic energy. The methods disagree on the spin of NiCl2⁺: the quartet is lower in PBE0-D3(BJ) and r²SCAN-D4, by up to 0.57 eV. The relaxed NiCl2⁺ is taken as the doublet in every method. In PBE0-D3(BJ), r²SCAN-D4 and CCSD(T) the adiabatic ionisation energy is above the vertical one, by up to 0.59 eV in electronic energy, which a method's own lowest structures and states couldn't give. These are single points on ωB97X-D3(BJ)'s, so at least one of the two values is poor there. Its own record has more doubts.", "ωB97M-V": 11.39, "PBE0-D3(BJ)": 11.26, "r²SCAN-D4": 11.34, "B2GP-PLYP-D3(BJ)": 11.43, "CCSD(T)": 11.57}, {"member": "NiClBr", "note": "In r²SCAN-D4 the adiabatic ionisation energy is above the vertical one, by up to 0.12 eV in electronic energy, which a method's own lowest structures and states couldn't give. These are single points on ωB97X-D3(BJ)'s, so at least one of the two values is poor there. The doublet of NiClBr⁺ lies too close to its quartet to be sure of its spin.", "ωB97M-V": 10.76, "PBE0-D3(BJ)": 10.63, "r²SCAN-D4": 10.47, "B2GP-PLYP-D3(BJ)": 10.82, "CCSD(T)": 10.84}, {"member": "NiBr2", "note": "NiBr2⁺ has 1 new Br–Br contact at a bonding distance (2.74 Å). So this value isn't comparable with an intact ion's. The methods disagree on the spin of NiBr2⁺: the quartet is lower in r²SCAN-D4, by up to 0.31 eV. The relaxed NiBr2⁺ is taken as the doublet in every method. In r²SCAN-D4 the adiabatic ionisation energy is above the vertical one, by up to 0.42 eV in electronic energy, which a method's own lowest structures and states couldn't give. These are single points on ωB97X-D3(BJ)'s, so at least one of the two values is poor there. Its own record has more doubts.", "ωB97M-V": 10.57, "PBE0-D3(BJ)": 10.46, "r²SCAN-D4": 10.58, "B2GP-PLYP-D3(BJ)": 10.65, "CCSD(T)": 10.74}], "agreement": {"margin": 0.05, "all methods": {"on_each_member's_sign": {"agree": 3, "disagree": 0}, "on_each_pair's_order": {"agree": 2, "disagree": 1}}, "PBE0-D3(BJ) against ωB97M-V": {"on_each_member's_sign": {"agree": 3, "disagree": 0}, "on_each_pair's_order": {"agree": 3, "disagree": 0}, "mean_difference": -0.123, "mean_absolute_difference_as_percent_of_the_mean_size": 1.1, "mean_absolute_difference_in_changes_between_members_as_percent_of_their_mean_size": 2.4}, "r²SCAN-D4 against ωB97M-V": {"on_each_member's_sign": {"agree": 3, "disagree": 0}, "on_each_pair's_order": {"agree": 2, "disagree": 1}, "mean_difference": -0.11, "mean_absolute_difference_as_percent_of_the_mean_size": 1.1, "mean_absolute_difference_in_changes_between_members_as_percent_of_their_mean_size": 36.6}, "B2GP-PLYP-D3(BJ) against ωB97M-V": {"on_each_member's_sign": {"agree": 3, "disagree": 0}, "on_each_pair's_order": {"agree": 3, "disagree": 0}, "mean_difference": 0.06, "mean_absolute_difference_as_percent_of_the_mean_size": 0.6, "mean_absolute_difference_in_changes_between_members_as_percent_of_their_mean_size": 4.9}, "CCSD(T) against ωB97M-V": {"on_each_member's_sign": {"agree": 3, "disagree": 0}, "on_each_pair's_order": {"agree": 3, "disagree": 0}, "mean_difference": 0.143, "mean_absolute_difference_as_percent_of_the_mean_size": 1.3, "mean_absolute_difference_in_changes_between_members_as_percent_of_their_mean_size": 12.2}}}, {"quantity": "the adiabatic electron affinity, in eV", "methods_and_checks": ["Single points in PySCF, in a triple-zeta basis with diffuse functions (quadruple zeta for CCSD(T)), on ωB97X-D3(BJ) structures, with a shared spin–orbit shift and, unless the value is vertical, zero-point energy. A member may never have been made. Each ion has the lowest form that any start reached. Other isomers weren't searched for, and may lie lower. The check that follows covers only the members that are marked as within it. On 36 measured adiabatic electron affinities of transition metals' compounds (mostly oxides and carbonyls, with only two halides), ωB97M-V is off by a mean of 0.20 eV (9.8%), which passes the limit of 12% that was set beforehand, as do its trends."], "members": [{"member": "NiCl2", "ωB97M-V": 2.96, "PBE0-D3(BJ)": 2.83, "r²SCAN-D4": 2.64, "B2GP-PLYP-D3(BJ)": 3.43, "CCSD(T)": 3.05}, {"member": "NiClBr", "ωB97M-V": 3.06, "PBE0-D3(BJ)": 2.87, "r²SCAN-D4": 2.65, "B2GP-PLYP-D3(BJ)": 3.5, "CCSD(T)": 3.11}, {"member": "NiBr2", "ωB97M-V": 3.14, "PBE0-D3(BJ)": 2.94, "r²SCAN-D4": 2.69, "B2GP-PLYP-D3(BJ)": 3.59, "CCSD(T)": 3.17}], "agreement": {"margin": 0.05, "all methods": {"on_each_member's_sign": {"agree": 3, "disagree": 0}, "on_each_pair's_order": {"agree": 0, "disagree": 0, "too_close_to_tell": 3}}, "PBE0-D3(BJ) against ωB97M-V": {"on_each_member's_sign": {"agree": 3, "disagree": 0}, "on_each_pair's_order": {"agree": 2, "disagree": 0, "too_close_to_tell": 1}, "mean_difference": -0.173, "mean_absolute_difference_as_percent_of_the_mean_size": 5.7, "mean_absolute_difference_in_changes_between_members_as_percent_of_their_mean_size": 38.9}, "r²SCAN-D4 against ωB97M-V": {"on_each_member's_sign": {"agree": 3, "disagree": 0}, "on_each_pair's_order": {"agree": 0, "disagree": 0, "too_close_to_tell": 3}, "mean_difference": -0.393, "mean_absolute_difference_as_percent_of_the_mean_size": 12.9, "mean_absolute_difference_in_changes_between_members_as_percent_of_their_mean_size": 72.2}, "B2GP-PLYP-D3(BJ) against ωB97M-V": {"on_each_member's_sign": {"agree": 3, "disagree": 0}, "on_each_pair's_order": {"agree": 3, "disagree": 0}, "mean_difference": 0.453, "mean_absolute_difference_as_percent_of_the_mean_size": 14.8, "mean_absolute_difference_in_changes_between_members_as_percent_of_their_mean_size": 16.7}, "CCSD(T) against ωB97M-V": {"on_each_member's_sign": {"agree": 3, "disagree": 0}, "on_each_pair's_order": {"agree": 3, "disagree": 0}, "mean_difference": 0.0567, "mean_absolute_difference_as_percent_of_the_mean_size": 1.9, "mean_absolute_difference_in_changes_between_members_as_percent_of_their_mean_size": 33.3}}}, {"quantity": "the peak of the total cross section for ionisation by electrons, in Å²", "methods_and_checks": ["The binary-encounter-Bethe (BEB) model, on PySCF's Hartree–Fock orbitals with its threshold moved to DFT's ionisation energy, or on G₀W₀'s levels from ωB97X-D3(BJ). Both have core potentials beyond Ne. On 1 measured peak cross section of a transition metal's compound, BEB on Hartree–Fock's levels is off by 0.30 Å² (2.0%), but that is too few to judge."], "members": [{"member": "NiCl2", "BEB on Hartree–Fock's levels": 8.8, "BEB on G₀W₀'s levels": 9.49}, {"member": "NiClBr", "BEB on Hartree–Fock's levels": 9.63, "BEB on G₀W₀'s levels": 10.2}, {"member": "NiBr2", "BEB on Hartree–Fock's levels": 10.5, "BEB on G₀W₀'s levels": 11.2}], "agreement": {"BEB on G₀W₀'s levels against BEB on Hartree–Fock's levels": {"on_each_member's_sign": {"agree": 3, "disagree": 0}, "on_each_pair's_order": {"agree": 3, "disagree": 0}, "mean_difference": 0.653, "mean_absolute_difference_as_percent_of_the_mean_size": 6.8, "mean_absolute_difference_in_changes_between_members_as_percent_of_their_mean_size": 7.6}}}, {"quantity": "the mean static electronic polarisability, in Å³", "methods_and_checks": ["ωB97M-V without its VV10 term, in PySCF, with all electrons in x2c-TZVPPall and diffuse functions. The polarisability is the electronic part alone, from the dipole in small static fields. The check that follows covers only the members that are marked as within it. On 16 measured polarisabilities (of hydrides, halides, three metallocenes and OsO4), ωB97M-V is off by a mean of 0.31 Å³ (3.6%), which passes the limit of 6% that was set beforehand, as do its trends."], "members": [{"member": "NiCl2", "ωB97M-V": 8.27}, {"member": "NiClBr", "ωB97M-V": 9.57}, {"member": "NiBr2", "ωB97M-V": 10.9}]}]}